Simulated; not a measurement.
{"formula": "CsPbYO3", "space_group": "P2_1/m", "property": "spin–orbit splittings at the band edges", "method": {"name": "r²SCAN with spin–orbit coupling", "program": "dft", "known_error": "In our tests on 11 semiconductors with no atom heavier than tellurium, r²SCAN's split-off energies were typically 5% under the measured ones (in Carrier and Wei, arXiv:cond-mat/0403409), while its gaps are usually too narrow, and its spin splittings have had only one test against measurement (Sakano et al., arXiv:1205.3005)."}, "notes": ["The bands, and so the gap, were made self-consistent with spin–orbit coupling, with no atom moved.", "The crystal has an inversion, which with time reversal keeps every level twofold, so no band's spins are split.", "Coordinates of k are in the reciprocal axes of the conventional cell.", "The remaining notes are on the crystal's structure and ground state.", "The gap in r²SCAN+rVV10 is typically 20 to 30% too narrow, by our tests."], "structure": {"cell": {"a": 7.307, "b": 3.53, "c": 9.189, "beta": 94.79}, "sites": [["Cs", "2e", 0.0988, 0.25, 0.1824], ["Pb", "2e", 0.7306, 0.25, 0.4571], ["Y", "2e", 0.4195, 0.25, 0.8492], ["O", "2e", 0.1719, 0.25, 0.6751], ["O", "2e", 0.4939, 0.25, 0.2935], ["O", "2e", 0.6683, 0.25, 0.0135]], "relaxed_in": "r²SCAN+rVV10", "starting_structure": "a calculated one from the Alexandria database"}, "values": {"r²SCAN_gap_without_the_coupling_eV": 3.01, "r²SCAN_gap_with_the_coupling_eV": 2.92, "valence_top_at": "zone-boundary point k = (0, 0, 0.5)", "conduction_bottom_at": "zone-boundary point k = (0, 0, 0.5)", "valence_spin_splitting_meV": 0, "valence_spin_splitting_coefficient_α_eV_Å": 0, "conduction_spin_splitting_meV": 0, "conduction_spin_splitting_coefficient_α_eV_Å": 0}, "ground_state": {"method": "r²SCAN+rVV10", "program": "dft", "energy_above_hull_meV_per_atom": 50, "magnetic_order": "none"}, "notes_on_the_results": {"notes": ["Without the coupling, neither edge is a threefold level that lies clear of the other bands, so no split-off energy is given."]}, "run_times": {"this_property": ["r²SCAN single point, 2 runs (12 atoms): 12 s (40 k-points) and 23 s (160 k-points) on 4 vCPUs (Intel Xeon).", "r²SCAN single point with band energies (12 atoms, 40 k-points, bands at 92 k-points): 13 s on 16 vCPUs (Intel Xeon).", "r²SCAN single point with band energies (12 atoms, 40 k-points, bands at 6 k-points): 14 s on 4 vCPUs (Intel Xeon).", "r²SCAN+SOC single point with band energies (12 atoms, 40 k-points, with a search for the band edges over many further k-points): 29 s on 16 vCPUs (Intel Xeon).", "Together these used 14 vCPU-minutes."]}}